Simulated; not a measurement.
{"formula": "YbGeI4", "space_group": "C2/m", "property": "refractive index and optical absorption", "method": {"name": "r²SCAN+rVV10 by independent particles, moved to HSE06's gap, without excitons, local fields, phonons or spin–orbit coupling", "program": "dft", "known_error": "We have no test on compounds of ytterbium, and in our tests on 54 other crystals with direct gaps over 1.2 eV, it missed the refractive index measured below the gap by 3% on average."}, "notes": ["The onsets share the error of HSE06's gap. In our tests on two compounds of divalent ytterbium, HSE06's gap without spin–orbit coupling was 0.3 and 0.85 eV narrower than the measured one.", "HSE06 puts ytterbium's filled 4f levels too high, so a gap that starts from them is too narrow, and far too narrow with the coupling.", "Coordinates of k are in the reciprocal axes of the conventional cell.", "The remaining notes are on the crystal's structure and ground state.", "r²SCAN binds trivalent Yb too weakly, by about 0.6 eV for each Yb atom beyond its usual error, and divalent YbCl₂ by 0.4, in our tests against measurement.", "r²SCAN puts ytterbium's filled 4f states too high, so the real gap may be much wider than r²SCAN's.", "With spin–orbit coupling a gap in r²SCAN+rVV10 is usually too narrow, so it needn't be nearer the real one than the gap without."], "caution": "Some of these results are doubtful; see the notes after them.", "structure": {"cell": {"a": 15.755, "b": 4.32, "c": 7.506, "beta": 118.53}, "sites": [["Yb", "2a", 0, 0, 0], ["Ge", "2d", 0, 0.5, 0.5], ["I", "4i", 0.1262, 0, 0.4661], ["I", "4i", 0.3721, 0, 0.0457]], "relaxed_in": "r²SCAN+rVV10", "starting_structure": "a calculated one from the Open Quantum Materials Database"}, "values": {"refractive_index_at_long_wavelengths": 2.28, "electronic_permittivity": 5.2, "refractive_index_at_589_nm": 2.5, "refractive_index_at_589_nm_by_polarisation": {"perpendicular to the bc plane": 2.31, "along b": 2.59, "along c": 2.59}, "birefringence_at_long_wavelengths": 0.134, "birefringence_at_589_nm": 0.28, "abbe_number": null, "onset_of_direct_absorption_at_1_per_μm_eV": 2.19, "onset_above_band_gap_eV": 0.16, "onset_of_direct_absorption_at_10_per_μm_eV": 2.91, "direct_absorption_at_589_nm_per_μm": 0.082, "efficiency_of_an_ideal_solar_cell_0.5_μm_thick_by_direct_absorption_percent": 17.5}, "ground_state": {"method": "r²SCAN+rVV10", "program": "dft", "energy_above_hull_meV_per_atom": 26, "magnetic_order": "none"}, "notes_on_the_results": {"notes": ["The shift to HSE06's gap, of 1.78 eV, is probably set by d or f levels. It would then be false for the other transitions, and this spectrum far from the real one.", "Every transition is moved up by 1.78 eV, which makes the least direct gap 2.05 eV, as in HSE06. The band gap in HSE06 is 2.03 eV, and without phonons nothing is absorbed between the two.", "The transition across r²SCAN+rVV10's least direct gap, at the zone-boundary point k = (1, 0, −0.5), is forbidden or nearly so: its Kane energy 2|p|²/m is under 0.01 eV. The first transition at that point whose mean Kane energy is 1 eV or more lies 2.43 eV higher.", "Some polarisation reaches 1 per μm at 2.16 eV, and at 2.50 eV all of them do, a spread of 0.33 eV. The first polarisation lies at 13° from c and the last perpendicular to the bc plane, 77° apart.", "Up to 9 eV, the mean ε₂, smoothed by 0.1 eV, has peaks of 1.5 at 3.0 eV, 10 at 5.9 eV and 5.1 at 8.0 eV.", "Light of 589 nm lies above the direct gap, so the index there is the real part of a complex one, which we haven't tested and which can change fast with the wavelength. The mean index rises by 0.1056 from 656 to 486 nm, for an Abbe number of 14.2, which doesn't count, since the crystal absorbs at or near those wavelengths.", "The mean indices, the absorption, its onsets and the efficiency are from n and k averaged over the three principal polarisations, whose permittivities are the eigenvalues of the complex tensor. The electronic permittivity is the mean of those eigenvalues in the static limit, and so needn't be the mean index squared. At 589 nm the three polarisations have indices of 2.31, 2.59 and 2.59, and coefficients 4πk/λ of 0.04, 0.08 and 0.13 per μm. The onsets that are given for single polarisations are for linear ones, which needn't be these. Where the polarisations differ much, a real film or powder can be far from their mean, depending on its grains' size and orientation.", "Sunlight (AM1.5G) offers 14.0 mA/cm² above the band gap of 2.03 eV, of which a film 500 nm thick on a mirror, with no reflection at its front, absorbs 11.1. With only the radiative loss of a perfect absorber with that gap, a film's efficiency would be 17.5%. That is as uncertain as the absorption near the edge.", "The shift exceeds the gap that it corrects, so the strength of the absorption near the edge is uncertain. Local fields would lower the index and the absorption most for light polarised perpendicular to its layers. In our tests on four layered semiconductors, that index less the one within the layers was 0.2 to 0.6 too high, so a large birefringence may be half the real one, and a small one many times too small or of the wrong sign. If p, d or f levels of I form a band edge, spin–orbit coupling mixes them, which can brighten a weak or forbidden transition, though not one that parity forbids, and can shrink the spread between polarisations. r²SCAN+rVV10 misplaces the f levels of Yb, so the transitions from or to them are unreliable.", "Spin–orbit coupling, which is left out, narrows the least direct gap by 0.60 eV, and may move the onsets by as much. The absorption at 589 nm could then be much stronger. A solar cell's efficiency could be far from this one."]}, "run_times": {"this_property": ["HSE06 single point with band energies (6 atoms, 80 k-points, bands at 5 k-points): 3.5 min on 16 vCPUs (Intel Xeon).", "r²SCAN+rVV10 single point with independent-particle optics (6 atoms, 135 k-points, 97 bands, k·p interpolation between the k-points): 88 s on 4 vCPUs (Intel Xeon).", "r²SCAN+rVV10 single point with independent-particle optics (6 atoms, 135 k-points, 1 k-point for the optics, 14 empty bands): 58 s on 4 vCPUs (Intel Xeon).", "Together these used 66 vCPU-minutes."]}}